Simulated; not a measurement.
{"formula": "HfO2", "space_group": "Pbca", "property": "shifts of the vibrations at Γ with pressure", "method": {"name": "harmonic modes at Γ, from force constants by perturbation theory in r²SCAN, in cells with 2% less and more volume, with the shape and atoms relaxed", "program": "The DFT code, with our own scripts for the modes and their slopes", "known_error": "In our tests on 14 insulators without moments, half of 62 measured slopes, all under 10 cm⁻¹ per GPa, were met within 0.4, and nine in ten within 1.1."}, "notes": ["A Grüneisen parameter is −d ln ν/d ln V, and a slope is that times the frequency over the bulk modulus, both at zero pressure and 0 K.", "In our tests, two codes' Grüneisen parameters differed by up to 0.15 for lines above 170 cm⁻¹, and mostly by up to 0.4 for those from 90 to 150, and none under 90 was compared. For a line near 90 cm⁻¹ that pressure softens fast, they were −5.9 and −4.4.", "Polar modes are taken at their transverse frequencies.", "The values leave out spin–orbit coupling.", "The remaining notes are on the crystal's structure and ground state.", "A crystal with this formula and space group has been made, but this one began from another, predicted structure, and needn't have the same arrangement of atoms.", "The gap in r²SCAN is typically 20 to 30% too narrow, by our tests."], "values": {"highest_mode_slope_cm-1_per_GPa": 5.1, "highest_mode_gruneisen_parameter": 1.41, "least_gruneisen_parameter_of_modes_from_50_cm-1": null, "modes": [{"frequency_cm-1": 81, "symmetry": "Ag", "allowed_in": "Raman", "gruneisen_parameter": -0.6, "slope_cm-1_per_GPa": -0.2, "kinetic_energy_and_motion": "Hf 88%"}, {"frequency_cm-1": 102, "symmetry": "B1g", "allowed_in": "Raman", "gruneisen_parameter": 1.4, "slope_cm-1_per_GPa": 0.7, "kinetic_energy_and_motion": "Hf 94%"}, {"frequency_cm-1": 104, "symmetry": "B1u", "allowed_in": "infrared", "gruneisen_parameter": 2.5, "slope_cm-1_per_GPa": 1.2, "kinetic_energy_and_motion": "Hf 88%"}, {"frequency_cm-1": 109, "symmetry": "Au", "allowed_in": "neither Raman nor infrared", "gruneisen_parameter": 1.9, "slope_cm-1_per_GPa": 1.0, "kinetic_energy_and_motion": "Hf 91%"}, {"frequency_cm-1": 112, "symmetry": "B3g", "allowed_in": "Raman", "gruneisen_parameter": null, "slope_cm-1_per_GPa": null, "kinetic_energy_and_motion": "O 79%, Hf 21%"}, {"frequency_cm-1": 118, "symmetry": "Ag", "allowed_in": "Raman", "gruneisen_parameter": null, "slope_cm-1_per_GPa": null, "kinetic_energy_and_motion": "O 97%"}, {"frequency_cm-1": 121, "symmetry": "Au", "allowed_in": "neither Raman nor infrared", "gruneisen_parameter": 2.4, "slope_cm-1_per_GPa": 1.4, "kinetic_energy_and_motion": "Hf 98%"}, {"frequency_cm-1": 125, "symmetry": "B2g", "allowed_in": "Raman", "gruneisen_parameter": 2.2, "slope_cm-1_per_GPa": 1.3, "kinetic_energy_and_motion": "Hf 99%"}, {"frequency_cm-1": 131, "symmetry": "Ag", "allowed_in": "Raman", "gruneisen_parameter": 1.9, "slope_cm-1_per_GPa": 1.1, "kinetic_energy_and_motion": "Hf 98%"}, {"frequency_cm-1": 135, "symmetry": "B3u", "allowed_in": "infrared", "gruneisen_parameter": 2.0, "slope_cm-1_per_GPa": 1.2, "kinetic_energy_and_motion": "Hf 99%"}, {"frequency_cm-1": 137, "symmetry": "B3g", "allowed_in": "Raman", "gruneisen_parameter": 1.3, "slope_cm-1_per_GPa": 0.8, "kinetic_energy_and_motion": "Hf 78%, O 22%"}, {"frequency_cm-1": 141, "symmetry": "B2g", "allowed_in": "Raman", "gruneisen_parameter": 1.9, "slope_cm-1_per_GPa": 1.2, "kinetic_energy_and_motion": "Hf 99%"}, {"frequency_cm-1": 150, "symmetry": "B1g", "allowed_in": "Raman", "gruneisen_parameter": 1.6, "slope_cm-1_per_GPa": 1.1, "kinetic_energy_and_motion": "Hf 96%"}, {"frequency_cm-1": 167, "symmetry": "B2u", "allowed_in": "infrared", "gruneisen_parameter": 0.5, "slope_cm-1_per_GPa": 0.4, "kinetic_energy_and_motion": "Hf 92%"}, {"frequency_cm-1": 187, "symmetry": "Au", "allowed_in": "neither Raman nor infrared", "gruneisen_parameter": 1.15, "slope_cm-1_per_GPa": 1.0, "kinetic_energy_and_motion": "Hf 99%"}, {"frequency_cm-1": 192, "symmetry": "B2u", "allowed_in": "infrared", "gruneisen_parameter": 1.82, "slope_cm-1_per_GPa": 1.6, "kinetic_energy_and_motion": "Hf 95%"}, {"frequency_cm-1": 200, "symmetry": "B2g", "allowed_in": "Raman", "gruneisen_parameter": 1.04, "slope_cm-1_per_GPa": 0.9, "kinetic_energy_and_motion": "Hf 100%"}, {"frequency_cm-1": 207, "symmetry": "B3g", "allowed_in": "Raman", "gruneisen_parameter": 1.13, "slope_cm-1_per_GPa": 1.1, "kinetic_energy_and_motion": "Hf 91%"}, {"frequency_cm-1": 214, "symmetry": "B3g", "allowed_in": "Raman", "gruneisen_parameter": 1.33, "slope_cm-1_per_GPa": 1.3, "kinetic_energy_and_motion": "Hf 98%"}, {"frequency_cm-1": 222, "symmetry": "B1u", "allowed_in": "infrared", "gruneisen_parameter": 3.68, "slope_cm-1_per_GPa": 3.7, "kinetic_energy_and_motion": "O 87%"}, {"frequency_cm-1": 239, "symmetry": "B3u", "allowed_in": "infrared", "gruneisen_parameter": 0.57, "slope_cm-1_per_GPa": 0.6, "kinetic_energy_and_motion": "Hf 91%"}, {"frequency_cm-1": 244, "symmetry": "B2u", "allowed_in": "infrared", "gruneisen_parameter": 1.88, "slope_cm-1_per_GPa": 2.1, "kinetic_energy_and_motion": "O 95%"}, {"frequency_cm-1": 244, "symmetry": "B1g", "allowed_in": "Raman", "gruneisen_parameter": 0.84, "slope_cm-1_per_GPa": 0.9, "kinetic_energy_and_motion": "Hf 97%"}, {"frequency_cm-1": 248, "symmetry": "Au", "allowed_in": "neither Raman nor infrared", "gruneisen_parameter": -0.06, "slope_cm-1_per_GPa": -0.1, "kinetic_energy_and_motion": "O 92%"}, {"frequency_cm-1": 259, "symmetry": "B1u", "allowed_in": "infrared", "gruneisen_parameter": 1.46, "slope_cm-1_per_GPa": 1.7, "kinetic_energy_and_motion": "Hf 95%"}, {"frequency_cm-1": 260, "symmetry": "Ag", "allowed_in": "Raman", "gruneisen_parameter": 1.03, "slope_cm-1_per_GPa": 1.2, "kinetic_energy_and_motion": "Hf 90%"}, {"frequency_cm-1": 269, "symmetry": "B3u", "allowed_in": "infrared", "gruneisen_parameter": 0.05, "slope_cm-1_per_GPa": 0.1, "kinetic_energy_and_motion": "O 88%"}, {"frequency_cm-1": 272, "symmetry": "Ag", "allowed_in": "Raman", "gruneisen_parameter": 2.54, "slope_cm-1_per_GPa": 3.2, "kinetic_energy_and_motion": "O 88%; stretches Hf–O"}, {"frequency_cm-1": 291, "symmetry": "B1u", "allowed_in": "infrared", "gruneisen_parameter": 2.42, "slope_cm-1_per_GPa": 3.2, "kinetic_energy_and_motion": "O 89%; stretches Hf–O"}, {"frequency_cm-1": 293, "symmetry": "B1g", "allowed_in": "Raman", "gruneisen_parameter": 2.44, "slope_cm-1_per_GPa": 3.3, "kinetic_energy_and_motion": "O 92%"}, {"frequency_cm-1": 298, "symmetry": "B2u", "allowed_in": "infrared", "gruneisen_parameter": 1.58, "slope_cm-1_per_GPa": 2.2, "kinetic_energy_and_motion": "O 95%"}, {"frequency_cm-1": 308, "symmetry": "B3u", "allowed_in": "infrared", "gruneisen_parameter": 2.47, "slope_cm-1_per_GPa": 3.5, "kinetic_energy_and_motion": "O 93%; stretches Hf–O"}, {"frequency_cm-1": 308, "symmetry": "B3g", "allowed_in": "Raman", "gruneisen_parameter": 3.79, "slope_cm-1_per_GPa": 5.4, "kinetic_energy_and_motion": "O 98%; stretches Hf–O"}, {"frequency_cm-1": 336, "symmetry": "B2g", "allowed_in": "Raman", "gruneisen_parameter": 0.15, "slope_cm-1_per_GPa": 0.2, "kinetic_energy_and_motion": "O 99%"}, {"frequency_cm-1": 347, "symmetry": "B1u", "allowed_in": "infrared", "gruneisen_parameter": 1.32, "slope_cm-1_per_GPa": 2.1, "kinetic_energy_and_motion": "O 94%; stretches Hf–O"}, {"frequency_cm-1": 347, "symmetry": "B1g", "allowed_in": "Raman", "gruneisen_parameter": 1.72, "slope_cm-1_per_GPa": 2.7, "kinetic_energy_and_motion": "O 97%"}, {"frequency_cm-1": 360, "symmetry": "B2u", "allowed_in": "infrared", "gruneisen_parameter": 3.45, "slope_cm-1_per_GPa": 5.7, "kinetic_energy_and_motion": "O 90%; stretches Hf–O"}, {"frequency_cm-1": 366, "symmetry": "Ag", "allowed_in": "Raman", "gruneisen_parameter": 3.68, "slope_cm-1_per_GPa": 6.2, "kinetic_energy_and_motion": "O 93%; stretches Hf–O"}, {"frequency_cm-1": 375, "symmetry": "B3u", "allowed_in": "infrared", "gruneisen_parameter": 2.6, "slope_cm-1_per_GPa": 4.5, "kinetic_energy_and_motion": "O 96%; stretches Hf–O"}, {"frequency_cm-1": 392, "symmetry": "B2g", "allowed_in": "Raman", "gruneisen_parameter": 0.93, "slope_cm-1_per_GPa": 1.7, "kinetic_energy_and_motion": "O 100%"}, {"frequency_cm-1": 394, "symmetry": "Ag", "allowed_in": "Raman", "gruneisen_parameter": 2.0, "slope_cm-1_per_GPa": 3.6, "kinetic_energy_and_motion": "O 99%; stretches Hf–O"}, {"frequency_cm-1": 394, "symmetry": "Au", "allowed_in": "neither Raman nor infrared", "gruneisen_parameter": 1.74, "slope_cm-1_per_GPa": 3.1, "kinetic_energy_and_motion": "O 99%; stretches Hf–O"}, {"frequency_cm-1": 426, "symmetry": "B1g", "allowed_in": "Raman", "gruneisen_parameter": 1.51, "slope_cm-1_per_GPa": 3.0, "kinetic_energy_and_motion": "O 99%; stretches Hf–O"}, {"frequency_cm-1": 446, "symmetry": "B2u", "allowed_in": "infrared", "gruneisen_parameter": 1.53, "slope_cm-1_per_GPa": 3.1, "kinetic_energy_and_motion": "O 98%; stretches Hf–O"}, {"frequency_cm-1": 473, "symmetry": "B2u", "allowed_in": "infrared", "gruneisen_parameter": 1.19, "slope_cm-1_per_GPa": 2.6, "kinetic_energy_and_motion": "O 99%; stretches Hf–O"}, {"frequency_cm-1": 475, "symmetry": "B3g", "allowed_in": "Raman", "gruneisen_parameter": null, "slope_cm-1_per_GPa": null, "kinetic_energy_and_motion": "O 98%; stretches Hf–O"}, {"frequency_cm-1": 504, "symmetry": "B1u", "allowed_in": "infrared", "gruneisen_parameter": 1.63, "slope_cm-1_per_GPa": 3.8, "kinetic_energy_and_motion": "O 98%; stretches Hf–O"}, {"frequency_cm-1": 509, "symmetry": "Ag", "allowed_in": "Raman", "gruneisen_parameter": null, "slope_cm-1_per_GPa": null, "kinetic_energy_and_motion": "O 100%; stretches Hf–O"}, {"frequency_cm-1": 510, "symmetry": "B3u", "allowed_in": "infrared", "gruneisen_parameter": null, "slope_cm-1_per_GPa": null, "kinetic_energy_and_motion": "O 99%; stretches Hf–O"}, {"frequency_cm-1": 515, "symmetry": "Au", "allowed_in": "neither Raman nor infrared", "gruneisen_parameter": null, "slope_cm-1_per_GPa": null, "kinetic_energy_and_motion": "O 99%; stretches Hf–O"}, {"frequency_cm-1": 533, "symmetry": "B1g", "allowed_in": "Raman", "gruneisen_parameter": null, "slope_cm-1_per_GPa": null, "kinetic_energy_and_motion": "O 100%; stretches Hf–O"}, {"frequency_cm-1": 534, "symmetry": "B2g", "allowed_in": "Raman", "gruneisen_parameter": null, "slope_cm-1_per_GPa": null, "kinetic_energy_and_motion": "O 100%; stretches Hf–O"}, {"frequency_cm-1": 540, "symmetry": "Au", "allowed_in": "neither Raman nor infrared", "gruneisen_parameter": 1.52, "slope_cm-1_per_GPa": 3.8, "kinetic_energy_and_motion": "O 99%; stretches Hf–O"}, {"frequency_cm-1": 543, "symmetry": "B2g", "allowed_in": "Raman", "gruneisen_parameter": 1.57, "slope_cm-1_per_GPa": 3.9, "kinetic_energy_and_motion": "O 100%; stretches Hf–O"}, {"frequency_cm-1": 558, "symmetry": "B3g", "allowed_in": "Raman", "gruneisen_parameter": 1.17, "slope_cm-1_per_GPa": 3.0, "kinetic_energy_and_motion": "O 99%; stretches Hf–O"}, {"frequency_cm-1": 567, "symmetry": "B1u", "allowed_in": "infrared", "gruneisen_parameter": 1.19, "slope_cm-1_per_GPa": 3.1, "kinetic_energy_and_motion": "O 100%; stretches Hf–O"}, {"frequency_cm-1": 579, "symmetry": "B1g", "allowed_in": "Raman", "gruneisen_parameter": 1.54, "slope_cm-1_per_GPa": 4.1, "kinetic_energy_and_motion": "O 100%; stretches Hf–O"}, {"frequency_cm-1": 585, "symmetry": "Au", "allowed_in": "neither Raman nor infrared", "gruneisen_parameter": 1.82, "slope_cm-1_per_GPa": 4.9, "kinetic_energy_and_motion": "O 99%; stretches Hf–O"}, {"frequency_cm-1": 602, "symmetry": "B3g", "allowed_in": "Raman", "gruneisen_parameter": 1.06, "slope_cm-1_per_GPa": 2.9, "kinetic_energy_and_motion": "O 93%; stretches Hf–O"}, {"frequency_cm-1": 603, "symmetry": "B3u", "allowed_in": "infrared", "gruneisen_parameter": 1.85, "slope_cm-1_per_GPa": 5.1, "kinetic_energy_and_motion": "O 99%; stretches Hf–O"}, {"frequency_cm-1": 620, "symmetry": "B2g", "allowed_in": "Raman", "gruneisen_parameter": 1.66, "slope_cm-1_per_GPa": 4.7, "kinetic_energy_and_motion": "O 100%; stretches Hf–O"}, {"frequency_cm-1": 649, "symmetry": "Ag", "allowed_in": "Raman", "gruneisen_parameter": 1.52, "slope_cm-1_per_GPa": 4.5, "kinetic_energy_and_motion": "O 99%; stretches Hf–O"}, {"frequency_cm-1": 659, "symmetry": "B3g", "allowed_in": "Raman", "gruneisen_parameter": 1.45, "slope_cm-1_per_GPa": 4.4, "kinetic_energy_and_motion": "O 99%; stretches Hf–O"}, {"frequency_cm-1": 663, "symmetry": "B3u", "allowed_in": "infrared", "gruneisen_parameter": 1.07, "slope_cm-1_per_GPa": 3.3, "kinetic_energy_and_motion": "O 99%; stretches Hf–O"}, {"frequency_cm-1": 668, "symmetry": "Au", "allowed_in": "neither Raman nor infrared", "gruneisen_parameter": 1.16, "slope_cm-1_per_GPa": 3.5, "kinetic_energy_and_motion": "O 100%; stretches Hf–O"}, {"frequency_cm-1": 731, "symmetry": "B1u", "allowed_in": "infrared", "gruneisen_parameter": 1.36, "slope_cm-1_per_GPa": 4.5, "kinetic_energy_and_motion": "O 99%; stretches Hf–O"}, {"frequency_cm-1": 768, "symmetry": "B2g", "allowed_in": "Raman", "gruneisen_parameter": 1.15, "slope_cm-1_per_GPa": 4.0, "kinetic_energy_and_motion": "O 100%; stretches Hf–O"}, {"frequency_cm-1": 780, "symmetry": "B1g", "allowed_in": "Raman", "gruneisen_parameter": 1.25, "slope_cm-1_per_GPa": 4.5, "kinetic_energy_and_motion": "O 100%; stretches Hf–O"}, {"frequency_cm-1": 792, "symmetry": "B2u", "allowed_in": "infrared", "gruneisen_parameter": 1.41, "slope_cm-1_per_GPa": 5.1, "kinetic_energy_and_motion": "O 95%; stretches Hf–O"}], "bulk_modulus_GPa": 218, "percent_change_of_axes_for_1_percent_of_volume": {"a": 0.15, "b": 0.48, "c": 0.37}}, "measured": ["Measured: bulk modulus 220 GPa (at room temperature, by x-ray diffraction under pressure)."], "structure": {"cell": {"a": 5.162, "b": 5.293, "c": 10.143}, "sites": [["Hf", "8c", 0.041, 0.1575, 0.138], ["O", "8c", 0.1716, 0.6642, 0.5329], ["O", "8c", 0.2471, 0.5878, 0.7761]], "relaxed_in": "r²SCAN", "starting_structure": "a calculated one from the Materials Project"}, "ground_state": {"method": "r²SCAN", "program": "dft", "energy_above_hull_meV_per_atom": 10, "magnetic_order": "none"}, "notes_on_the_results": {"notes": ["The lines at 112, 118, 475, 509, 510, 515, 533 and 534 cm⁻¹ move too unevenly on the two sides to have a single slope. Squeezing and stretching give Grüneisen parameters of 1.06 and −3.96 at 112 cm⁻¹; 1.45 and −4.79 at 118 cm⁻¹; 0.32 and 0.68 at 475 cm⁻¹; 0.47 and 0.79 at 509 cm⁻¹; 0.29 and 0.95 at 510 cm⁻¹; −0.38 and 0.34 at 515 cm⁻¹; 0.48 and 0.84 at 533 cm⁻¹; 0.44 and 0.80 at 534 cm⁻¹. Any other figure for such a line is the mean of the two sides', and counts as no value.", "A separate calculation of its harmonic spectrum, by frozen waves, found no imaginary mode at its own wavevectors.", "The remaining notes are on the crystal's structure and ground state.", "The crystal lies 10 meV per atom above another structure of this formula, a measured one (COD 1528988) in space group P2_1/c."]}, "run_times": {"this_property": ["r²SCAN relaxation in a fixed cell, 8 runs (24 atoms, 144 k-points): from 18 s (1 step) to 33 s (5 steps) on 16 vCPUs (AMD EPYC), summing to 3.6 min.", "r²SCAN DFPT Γ-point phonons with their ground state, 3 runs (24 atoms, 36 k-points): 43 to 64 s each on 16 vCPUs (AMD EPYC), summing to 2.8 min.", "Together these used 1.7 vCPU-hours."]}}